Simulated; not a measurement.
{"formula": "CsZnCrSe3", "space_group": "P2_1/m", "property": "magnetocrystalline anisotropy and orbital moments", "method": {"name": "r²SCAN with spin–orbit coupling, in the projected form, by second variation", "program": "dft", "known_error": "On insulators with first-row d³ or high-spin d⁵ ions in our tests, it missed the measured anisotropy by up to 0.35 meV per magnetic atom. On eight of those in the DFT code, second variation missed by up to 0.13 meV, which was half of that crystal's measured value, and gave the wrong sign for one with a tiny anisotropy. r²SCAN has no unique form for spins that can tilt. On 60 random magnets with small cells, in the DFT code but with older PAW data and coarser k-meshes, the spin–orbit part in its multicollinear form, which we trust less, differed from the projected form's by a median of 21%, and had the other sign for 6. In the projected form, second variation came within 10% of self-consistent runs for 56 of the 58 of those that had both."}, "notes": ["These values belong to the calculated collinear order, which may well not be the real one, and another order would have others.", "The anisotropy is for 0 K, and includes the dipolar energy. We haven't tested the orbital moments against measurements.", "An element's sites are numbered as they come in the structure.", "The remaining notes are on the crystal's structure and ground state.", "Without a U, the gap in r²SCAN+rVV10 of a compound with moments on an open d shell can be several times too narrow.", "r²SCAN+rVV10 can choose the wrong magnetic order, or give one to a crystal that really has none."], "caution": "Some of these results are doubtful; see the notes after them.", "values": {"anisotropy_constant_MJ_per_m3": 0.027, "anisotropy_energy_meV_per_magnetic_atom": 0.027, "easy_axis": "[1 0 0.70]", "hard_axis": "[−0.60 0 1]", "direction_is_clear_of_the_known_error": false, "spin_magnetisation_T": 0.22, "orbital_moments_μB": {"spins along [1 0 0.70]": {"Se1": 0.002, "Se2": 0.007}, "spins along b": {"Se1": 0.002, "Se2": 0.008}}}, "structure": {"cell": {"a": 9, "b": 3.885, "c": 10.024, "beta": 114.5}, "sites": [["Cs", "2e", 0.2326, 0.25, 0.2545], ["Zn", "2e", 0.0817, 0.25, 0.6122], ["Cr", "2e", 0.6672, 0.25, 0.1362], ["Se", "2e", 0.1381, 0.25, 0.8658], ["Se", "2e", 0.5181, 0.25, 0.8648], ["Se", "2e", 0.7797, 0.25, 0.4372]], "relaxed_in": "r²SCAN+rVV10", "starting_structure": "a calculated one from the Open Quantum Materials Database"}, "ground_state": {"method": "r²SCAN+rVV10", "program": "dft", "energy_above_hull_meV_per_atom": 36, "magnetic_order": "ferromagnetic", "kind_of_order_is_decided_in_this_method": false}, "notes_on_the_results": {"notes": ["Spin–orbit coupling is added to the collinear state by second variation. In r²SCAN the spin moments within atomic spheres are Cr 2.94, Se1 −0.05, Se2 −0.13 μB. Without spin–orbit coupling, and on a rough k-mesh, the gap is about 1.3 eV.", "The easiest direction comes out as [1 0 0.70]. Spins along b cost 0.0271 meV per magnetic atom more, and along [−0.60 0 1], the hardest, 0.0530. The barrier between the first two is K = 0.0272 MJ/m³. K is less than semilocal functionals usually miss by in an insulator, so which direction is easier isn't settled.", "In meV per magnetic atom, the energy along b less that along [1 0 0.70] is made of +0.040 from spin–orbit coupling in second variation and −0.013 from the dipolar fields between the atoms (without a sample's shape). Half the change in each element's spin–orbit energy is Cs +0.000, Zn +0.002, Cr +0.048, Se −0.009. That splits what two elements cause together equally between them, and would add up to the first part if second order were exact.", "Orbital moments are means over a site's atoms, projected on orthogonalised (Löwdin) atomic orbitals, in second variation, and positive where parallel to the atom's spin.", "The anisotropy field 2|K|/M would be 0.312 T and the hardness 0.84, but no field, magnetic hardness or energy product is given as a value, since K's sign isn't settled.", "The dipolar part is summed over the spin density of the run without spin–orbit coupling. It leaves out each atom's field on itself, taking an atom to be all the points that lie nearest to it. With touching spheres as the atoms, it would be −0.012 meV per magnetic atom, in place of −0.013.", "In its projected form, r²SCAN sees the spin density only along the direction that is being tested, so a tilt of the spins away from that direction has no exchange field.", "The finest k-mesh has 384 points, with a smearing of 0.05 eV. The directions are compared by their free energies at that smearing. The PAW data and the cutoff, of 528 eV, are the defaults of the DFT code.", "The remaining notes are on the crystal's structure and ground state.", "The magnetic order is undecided, since the lowest states are too close to rank with confidence.", "The gap depends on the order: in r²SCAN+rVV10 and on the same k-points, another state, with opposed spins and no net moment, has a gap that is 0.10 eV wider."]}, "run_times": {"this_property": ["r²SCAN single point (12 atoms, 48 k-points, spin-polarised): 35 s on 4 vCPUs (Intel Xeon).", "NumPy and SciPy, dipolar sum over the spin density: 14 s on 4 vCPUs (Intel Xeon).", "r²SCAN single point with force-theorem magnetic anisotropy, continued from the converged state, 2 runs (12 atoms, 48 k-points, spin-polarised): 76 s and 4.5 min (384-point k-mesh for the non-self-consistent bands) on 4 vCPUs (Intel Xeon).", "Together these used 26 vCPU-minutes."]}}